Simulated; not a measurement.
{"formula": "CePa4O10", "space_group": "I4/mmm", "property": "relaxed structure and formation energy", "method": {"name": "r²SCAN", "program": "dft", "known_error": "On compounds of Pa to Cm in our tests, with or without rVV10, it missed over 50 measured formation enthalpies by 0.07 to 0.08 eV per atom and 147 volumes by 2.2% on average. Its competing phases and elements may have used any of our builds. Put on one zero, their energies agreed within 0.13 meV per atom in nine of ten, but about one magnetic run in fifty ended in another state."}, "notes": ["A learned potential took the relaxation's first steps, and DFT finished it. No distortion of lower symmetry was looked for, except any that an order of spins or orbitals brings, so the crystal may be unstable against one.", "The values with spin–orbit coupling rest on a further run, with no atom moved and the spins started along c. All the others leave it out. With Pa to Cm we haven't tested the coupling's effect on the formation energy against measurement, and it can differ much between functionals and between programs.", "The hull is built from a list of measured and predicted phases of these elements, in the same method. Most of those were relaxed by a learned potential and then loosely by DFT, which in a few left the potential's cell as it was.", "In our tests the cohesive energies of Th to Cm missed by up to 1 eV per atom.", "The states at the Fermi level are averaged over about 0.1 eV.", "A label such as Pa1 counts that element's sites, in the structure's order.", "The formation energy is relative to fcc Ce, tetragonal Pa and O₂ molecules.", "Our list of phases has no other structure of this formula, so none was compared.", "Few compounds of Pa have been made, so a missing competing phase is likelier than usual.", "r²SCAN leaves the 4f electron of trivalent Ce at the Fermi level, which can make an insulator a metal. A partly filled 4f shell has several states in r²SCAN, and a calculation can end in one that is up to 0.1 eV per atom above the lowest.", "Protactinium has no stable isotope, so this crystal is radioactive.", "r²SCAN can give a metal moments that are too large, or that the real one lacks, and can choose the wrong order.", "The moment on Ce is the spin alone, without the orbital moment, which opposes the spin and is usually larger."], "caution": "Some of these results are doubtful; see the notes after them.", "values": {"formation_energy_eV_per_atom": -3.884, "energy_above_hull_meV_per_atom": 18, "cohesive_energy_eV_per_atom": 7.74, "band_gap_eV": 0.0, "states_at_fermi_level_per_eV_per_atom": 0.63, "unenhanced_sommerfeld_coefficient_mJ_per_K2_per_mol_of_atoms": 1.48, "density_g_per_cm3": 9.98, "volume_Å3_per_atom": 13.58, "magnetic_order": "antiferromagnetic", "kind_of_order_is_decided_in_this_method": false, "net_moment_μB_per_formula_unit": 0.0, "formation_energy_with_spin_orbit_eV_per_atom": -3.907, "band_gap_with_spin_orbit_eV": 0.0, "states_at_fermi_level_with_spin_orbit_per_eV_per_atom": 0.82, "dimensions_of_bonding": 3, "is_polar": false, "nearest_neighbours_Å": {"Pa–O": 2.29, "Ce–O": 2.44}, "neighbours": {"Ce": "8 O at 2.44 Å [CeO₈ cube]", "Pa1": "8 O (4 at 2.35 and 4 at 2.36 Å) [PaO₈ cube]", "Pa2": "8 O (4 at 2.29 and 4 at 2.39 Å) [PaO₈ cube]", "O1": "4 Pa at 2.36 Å", "O2": "2 Pa at 2.29 Å and 2 Ce at 2.44 Å", "O3": "4 Pa (2 at 2.35 and 2 at 2.39 Å)"}, "shortest_distances_of_other_pairs_Å": {"Pa–Pa": 3.85, "Ce–Ce": 3.85, "Ce–Pa": 3.86}, "lowest_mixture_of_other_formulas": [{"formula": "Ce2Pa11O26", "space_group": "P-1", "share_of_atoms": 0.52, "formation_energy_eV_per_atom": -3.886, "structure_is_by_analogy": true}, {"formula": "CePa3O8", "space_group": "Cmmm", "share_of_atoms": 0.48, "formation_energy_eV_per_atom": -3.919, "structure_is_by_analogy": true}], "energy_above_that_mixture_meV_per_atom": 18}, "structure": {"cell": {"a": 3.853, "c": 27.444}, "sites": [["Ce", "2a", 0, 0, 0], ["Pa", "4e", 0, 0, 0.2004], ["Pa", "4e", 0, 0, 0.4004], ["O", "4d", 0, 0.5, 0.25], ["O", "8g", 0, 0.5, 0.0548], ["O", "8g", 0, 0.5, 0.1511]], "relaxed_in": "r²SCAN", "before_relaxation": {"source": "a guess, made by putting other elements into another crystal's structure, and relaxing or resizing it with learned potentials", "space_group": "I4/mmm", "cell": {"a": 3.848, "c": 27.352}, "sites": [["Ce", "2a", 0, 0, 0], ["Pa", "4e", 0, 0, 0.2002], ["Pa", "4e", 0, 0, 0.4004], ["O", "4d", 0, 0.5, 0.25], ["O", "8g", 0, 0.5, 0.0542], ["O", "8g", 0, 0.5, 0.1513]]}}, "notes_on_the_results": {"notes": ["Through its 8 O, Ce shares edges with 4 Ce and 8 Pa. Through its 8 O, Pa1 shares edges with 12 Pa. Through its 8 O, Pa2 shares edges with 4 Ce and 8 Pa.", "The relaxed crystal is itself among the listed phases, one built by analogy with a form of CeTh₄O₁₀.", "The magnetic order is undecided, since the lowest states are too close to rank with confidence.", "In its magnetic order, a distortion shifts atoms by up to 0.01 Å, which is averaged out in the structure that is given.", "r²SCAN puts the filled 5f levels of protactinium too high and the empty ones too low, which can close a gap. Such salts are usually insulators, so the real crystal may well have a gap.", "Spin–orbit coupling's change in the states at the Fermi level is so large that it may come from a sharp peak in the density of states, and is then unreliable."]}, "run_times": {"relaxation_and_ground_state": ["The learned potential PET-MAD, first guess at the structure, which DFT may not use (15 atoms): 9 s on 4 vCPUs (AMD EPYC).", "r²SCAN single point, 12 runs (15 atoms, spin-polarised): from 27 s (49 k-points) to 6.0 min (144 k-points, light settings) on 4 vCPUs, summing to 42 min.", "r²SCAN single point, 16 runs (spin-polarised): from 43 s (30 atoms, 72 k-points, light settings) to 14 min (15 atoms, 484 k-points) on 16 vCPUs, summing to 48 min.", "r²SCAN single point (30 atoms, 324 k-points, spin-polarised): 17 min on 32 vCPUs (Intel Xeon).", "r²SCAN relaxation, 6 runs (15 atoms, spin-polarised): from 61 s (200 k-points, 6 steps) to 26 min (484 k-points, 6 steps) on 16 vCPUs, summing to 38 min.", "r²SCAN relaxation (30 atoms, 96 k-points, spin-polarised, 9 steps): 32 min on 32 vCPUs (Intel Xeon).", "r²SCAN single point (15 atoms, 144 k-points, light settings): 17 s on 4 vCPUs (Intel Xeon).", "r²SCAN single point, 3 runs (spin-polarised, light settings): from 32 s (30 atoms, 100 k-points) to 8.6 min (60 atoms, 144 k-points) on 16 vCPUs (Intel Xeon), summing to 9.7 min.", "r²SCAN relaxation, with its SCF unconverged (30 atoms, 96 k-points, spin-polarised): 3.8 min on 16 vCPUs (Intel Xeon).", "r²SCAN single point, with its SCF unconverged (30 atoms, 324 k-points, spin-polarised): 4.1 min on 16 vCPUs (AMD EPYC).", "r²SCAN single point with band energies, with its SCF unconverged, 2 runs (30 atoms, 324 k-points, bands at 172 k-points, spin-polarised): 3.3 to 12 min each on 16 vCPUs (AMD EPYC).", "r²SCAN single point with band energies (30 atoms, 324 k-points, bands at 172 k-points, spin-polarised): 24 min on 32 vCPUs (Intel Xeon).", "r²SCAN single point with density of states (30 atoms, 60 k-points, 480-point k-mesh for the density of states, spin-polarised): 7.3 min on 16 vCPUs (Intel Xeon).", "r²SCAN+SOC single point with density of states (30 atoms, 60 k-points, 480-point k-mesh for the density of states): 53 min on 16 vCPUs (AMD EPYC).", "Together these used 90 vCPU-hours."]}}